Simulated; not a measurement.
{"material": "amorphous B₂Si₂O₇ on 4H-SiC", "family": "amorphous insulators on GaN and silicon carbide", "design": {"channel": "4H-SiC", "host": "B", "guest": "Si", "share": 0.5, "nitrogen": 0}, "what": "one cell of amorphous B₂Si₂O₇", "formula": "B22O77Si22", "method": "Quenched from the melt with the learned potential PET-MAD, which also gave the vibrations, and relaxed with its cell in r²SCAN (our DFT code). The gap with vibrations is from one snapshot, so its difference from the gap at rest is noisy. A gap is at Γ. It passes over one filled level for every 20 anions, and up to as many empty ones that are spread over fewer than ten atoms. The optical permittivity is from r²SCAN in VASP.", "check_against_measurements": {"summary": "Barriers for holes were compared with 18 photoemission values from three groups, mostly of simple oxides on GaN. A change of insulator within one group's values was 0.63 eV off, against 1.03 eV for predicting no change, but among the metal oxides alone it was hardly better than predicting no change. Barriers for electrons failed the same check (1.6 eV off, no better than no change), and oxynitrides, the interface's own dipole and the other properties are unchecked.", "properties": {"barrier for holes": {"bar": "missed, with an error in a change of 0.63 eV, where 0.5 was allowed and predicting no change gives 1.03", "least_change_taken_as_resolved": "0.65 eV"}}, "failed": {"barrier for electrons": "an error in a change of 1.63 eV, against a bar of 0.50 and 1.60 for predicting no change"}}, "known_limit": "Against 12 measured cases on GaN and SiC, ten of this method's conduction edges were within about 0.8 eV, as often high as low. MgO's was about 3 eV too low, and that of an oxide of Al and Ti 1.5 eV too high. So a change in the barrier for electrons between insulators was no better than predicting none.", "caveats": ["By our own rule, a cell is partly crystallised if its cations' strongest Bragg peak is over half a perfect crystal's. Glassy ones have 0.15 to 0.4 of it, and some lie between.", "The hybrid's gaps of these glasses can miss those of real films by about 2 eV either way. Silica's is 9.9 eV against a measured 8.9 (Afanas'ev and Stesmans, 2000), and MgO's barriers on GaN are 2.3 eV for holes and 0.1 for electrons, against a measured 1.2 and 2.8 (Supardan and colleagues, 2019)."], "quench_ps": 13.8, "partly_crystallised": false, "density_g_cm3": 1.866, "optical_permittivity_zz": 1.995, "gap_ev": {"r2scan": 6.44, "hse06": 7.516, "dielectric_dependent_pbe0": 10.82, "dielectric_dependent_pbe0_with_vibrations": 10.506}, "cations": {"B": {"anions_around": 2.955, "median_bond_angstrom": 1.366}, "Si": {"anions_around": 4.0, "median_bond_angstrom": 1.619}}, "largest_force_left_ev_angstrom": 0.026, "structure_from_learned_potential": {"lattice_angstrom": [[12.108, 0.0, 0.0], [0.0, 12.108, 0.0], [0.0, 0.0, 12.108]], "sites_fractional": [["O", 0.4923, 0.5865, 0.211], ["O", 0.8681, 0.5268, 0.355], ["O", 0.1932, 0.1995, 0.4441], ["O", 0.4548, 0.0645, 0.9547], ["B", 0.8548, 0.2681, 0.4073], ["O", 0.1367, 0.3999, 0.9853], ["B", 0.1999, 0.1688, 0.7961], ["O", 0.8236, 0.4016, 0.7989], ["B", 0.5805, 0.6807, 0.7996], ["O", 0.2209, 0.8212, 0.9875], ["O", 0.6469, 0.5942, 0.4887], ["O", 0.874, 0.9232, 0.0823], ["Si", 0.524, 0.306, 0.7509], ["O", 0.7991, 0.7742, 0.9375], ["B", 0.3578, 0.1914, 0.7066], ["O", 0.14, 0.0729, 0.7936], ["B", 0.3253, 0.7717, 0.7401], ["B", 0.6084, 0.7996, 0.0987], ["B", 0.0457, 0.8345, 0.6294], ["B", 0.1355, 0.0028, 0.7041], ["Si", 0.7066, 0.7087, 0.5198], ["O", 0.2064, 0.1019, 0.2411], ["Si", 0.9448, 0.2734, 0.6064], ["Si", 0.2707, 0.1615, 0.3408], ["O", 0.0599, 0.521, 0.3103], ["B", 0.4537, 0.9091, 0.1712], ["Si", 0.8744, 0.0391, 0.1524], ["O", 0.0437, 0.8627, 0.5203], ["B", 0.9751, 0.5445, 0.3853], ["O", 0.1126, 0.1947, 0.0663], ["O", 0.488, 0.0108, 0.1377], ["Si", 0.74, 0.1204, 0.9734], ["O", 0.869, 0.4475, 0.1523], ["O", 0.0793, 0.9039, 0.7129], ["O", 0.488, 0.374, 0.2007], ["O", 0.1214, 0.3362, 0.2374], ["Si", 0.768, 0.2829, 0.77], ["B", 0.5124, 0.5147, 0.6966], ["O", 0.3128, 0.7008, 0.255], ["O", 0.6881, 0.7449, 0.6476], ["O", 0.1689, 0.6125, 0.9402], ["O", 0.6549, 0.807, 0.4453], ["Si", 0.7788, 0.8943, 0.9925], ["Si", 0.9316, 0.4624, 0.7471], ["O", 0.7906, 0.027, 0.2564], ["O", 0.5743, 0.7963, 0.79], ["O", 0.498, 0.4353, 0.7752], ["O", 0.354, 0.8951, 0.2225], ["O", 0.2482, 0.2123, 0.6998], ["O", 0.5897, 0.9137, 0.6261], ["O", 0.8883, 0.5587, 0.6659], ["B", 0.3914, 0.977, 0.4474], ["Si", 0.2672, 0.6996, 0.9559], ["O", 0.846, 0.2212, 0.6807], ["O", 0.0625, 0.0332, 0.4262], ["O", 0.5101, 0.2332, 0.8642], ["O", 0.5231, 0.4724, 0.3966], ["O", 0.8932, 0.9388, 0.4258], ["O", 0.6607, 0.8897, 0.0572], ["O", 0.3439, 0.0649, 0.3984], ["Si", 0.8092, 0.0362, 0.388], ["Si", 0.3537, 0.3549, 0.1935], ["O", 0.3311, 0.8858, 0.7176], ["O", 0.6998, 0.0199, 0.4614], ["Si", 0.8052, 0.4434, 0.2688], ["O", 0.0094, 0.587, 0.4823], ["B", 0.8879, 0.5215, 0.0698], ["O", 0.8032, 0.5627, 0.0076], ["O", 0.5128, 0.8134, 0.1551], ["O", 0.5193, 0.623, 0.7251], ["O", 0.1814, 0.8233, 0.1783], ["O", 0.6232, 0.1173, 0.0381], ["O", 0.0116, 0.509, 0.8404], ["O", 0.6505, 0.6968, 0.08], ["O", 0.8118, 0.3185, 0.3164], ["O", 0.2208, 0.2281, 0.8892], ["B", 0.0924, 0.4272, 0.2699], ["Si", 0.7269, 0.6651, 0.9738], ["B", 0.5613, 0.5196, 0.4912], ["Si", 0.6118, 0.9254, 0.4919], ["O", 0.9005, 0.3289, 0.4912], ["O", 0.3086, 0.301, 0.0784], ["O", 0.3876, 0.1077, 0.7793], ["B", 0.3304, 0.8469, 0.6076], ["Si", 0.5476, 0.4768, 0.2642], ["O", 0.334, 0.2696, 0.2954], ["B", 0.1818, 0.8777, 0.0773], ["O", 0.7531, 0.216, 0.8834], ["O", 0.7642, 0.0009, 0.9122], ["B", 0.5247, 0.0629, 0.0438], ["O", 0.8548, 0.1571, 0.4192], ["O", 0.6796, 0.4788, 0.2484], ["O", 0.3362, 0.8989, 0.51], ["B", 0.453, 0.1346, 0.867], ["Si", 0.1175, 0.0877, 0.1444], ["O", 0.6451, 0.6285, 0.8748], ["B", 0.0008, 0.9447, 0.4566], ["O", 0.9962, 0.066, 0.1961], ["O", 0.35, 0.6478, 0.049], ["Si", 0.0803, 0.5158, 0.9537], ["O", 0.0311, 0.1772, 0.5866], ["O", 0.3204, 0.7328, 0.6302], ["O", 0.9944, 0.5506, 0.0499], ["O", 0.5013, 0.9622, 0.4302], ["Si", 0.9375, 0.6469, 0.579], ["O", 0.1493, 0.9833, 0.0656], ["O", 0.6501, 0.297, 0.7099], ["O", 0.181, 0.0322, 0.6045], ["B", 0.6167, 0.8231, 0.6884], ["O", 0.8324, 0.1356, 0.0692], ["Si", 0.3641, 0.6043, 0.1771], ["B", 0.284, 0.8048, 0.2219], ["O", 0.3263, 0.7154, 0.836], ["O", 0.0008, 0.3727, 0.6755], ["O", 0.305, 0.4834, 0.1988], ["Si", 0.1944, 0.2818, 0.0085], ["O", 0.4375, 0.2564, 0.6604], ["O", 0.0103, 0.7304, 0.6548], ["O", 0.5166, 0.4836, 0.5881], ["O", 0.8382, 0.7024, 0.5092], ["Si", 0.1226, 0.113, 0.5156]]}, "structure_after_r2scan": {"lattice_angstrom": [[12.806, -0.358, -0.431], [-0.358, 12.179, 0.287], [-0.431, 0.287, 11.943]], "sites_fractional": [["O", 0.4941, 0.5813, 0.1936], ["O", 0.8467, 0.5307, 0.3435], ["O", 0.1962, 0.1916, 0.4437], ["O", 0.49, 0.0638, 0.9888], ["B", 0.8375, 0.2756, 0.4136], ["O", 0.1134, 0.3902, 0.9757], ["B", 0.2025, 0.168, 0.7997], ["O", 0.8225, 0.4009, 0.7817], ["B", 0.5862, 0.6696, 0.789], ["O", 0.209, 0.8177, 0.9931], ["O", 0.6459, 0.5971, 0.4725], ["O", 0.8572, 0.9162, 0.1002], ["Si", 0.5505, 0.2866, 0.7519], ["O", 0.8, 0.778, 0.9364], ["B", 0.3678, 0.1868, 0.736], ["O", 0.1425, 0.0702, 0.7989], ["B", 0.2934, 0.7838, 0.7413], ["B", 0.6189, 0.7871, 0.0866], ["B", 0.0371, 0.8402, 0.6289], ["B", 0.1282, 0.0039, 0.7091], ["Si", 0.6999, 0.7142, 0.5064], ["O", 0.208, 0.0913, 0.2506], ["Si", 0.9517, 0.2887, 0.6055], ["Si", 0.2706, 0.1627, 0.3463], ["O", 0.0281, 0.5031, 0.3228], ["B", 0.4965, 0.8965, 0.1742], ["Si", 0.8881, 0.0333, 0.1592], ["O", 0.0268, 0.8832, 0.5214], ["B", 0.9496, 0.5439, 0.3811], ["O", 0.1138, 0.1837, 0.0681], ["O", 0.554, 0.9944, 0.1634], ["Si", 0.7683, 0.1181, 0.9732], ["O", 0.8475, 0.4389, 0.1505], ["O", 0.0794, 0.8999, 0.7182], ["O", 0.4716, 0.3702, 0.1935], ["O", 0.0966, 0.3387, 0.2386], ["Si", 0.7799, 0.2758, 0.7583], ["B", 0.5349, 0.4992, 0.6896], ["O", 0.3456, 0.7011, 0.2558], ["O", 0.6856, 0.7407, 0.6361], ["O", 0.1538, 0.607, 0.9633], ["O", 0.6409, 0.81, 0.4315], ["Si", 0.7778, 0.8924, 0.9909], ["Si", 0.9241, 0.4725, 0.7397], ["O", 0.8135, 0.0427, 0.2614], ["O", 0.5796, 0.7836, 0.7733], ["O", 0.5391, 0.4165, 0.7704], ["O", 0.3976, 0.892, 0.2102], ["O", 0.265, 0.2016, 0.7114], ["O", 0.6033, 0.9117, 0.6136], ["O", 0.8766, 0.5643, 0.6522], ["B", 0.3908, 0.9893, 0.4502], ["Si", 0.2477, 0.6999, 0.9605], ["O", 0.86, 0.2251, 0.6769], ["O", 0.0239, 0.0633, 0.4368], ["O", 0.5505, 0.2186, 0.8732], ["O", 0.5297, 0.4637, 0.3856], ["O", 0.8669, 0.9564, 0.4595], ["O", 0.6579, 0.8781, 0.0292], ["O", 0.3627, 0.0865, 0.4008], ["Si", 0.7953, 0.0476, 0.3925], ["Si", 0.3431, 0.3609, 0.1903], ["O", 0.3391, 0.891, 0.7245], ["O", 0.6771, 0.0223, 0.4267], ["Si", 0.784, 0.4418, 0.2611], ["O", 0.984, 0.6023, 0.4708], ["B", 0.8816, 0.5113, 0.0688], ["O", 0.8121, 0.5701, 0.0028], ["O", 0.536, 0.7983, 0.1494], ["O", 0.525, 0.6057, 0.7169], ["O", 0.2223, 0.8305, 0.1902], ["O", 0.6675, 0.1085, 0.0481], ["O", 0.9961, 0.523, 0.8409], ["O", 0.6634, 0.6886, 0.0765], ["O", 0.7851, 0.3203, 0.3218], ["O", 0.2039, 0.2376, 0.8841], ["B", 0.0611, 0.4186, 0.277], ["Si", 0.7327, 0.6643, 0.9711], ["B", 0.5699, 0.514, 0.4796], ["Si", 0.6017, 0.9244, 0.4757], ["O", 0.9004, 0.3393, 0.4855], ["O", 0.2891, 0.313, 0.0746], ["O", 0.3897, 0.1194, 0.83], ["B", 0.3114, 0.867, 0.6117], ["Si", 0.5423, 0.4707, 0.2507], ["O", 0.317, 0.2784, 0.2954], ["B", 0.1935, 0.8757, 0.0855], ["O", 0.7763, 0.2149, 0.8798], ["O", 0.7778, 0.0025, 0.91], ["B", 0.5733, 0.0545, 0.0663], ["O", 0.8297, 0.1667, 0.4392], ["O", 0.665, 0.4705, 0.2293], ["O", 0.3254, 0.926, 0.5167], ["B", 0.4789, 0.134, 0.8977], ["Si", 0.1215, 0.074, 0.1481], ["O", 0.6522, 0.6239, 0.8694], ["B", 0.9733, 0.9674, 0.4718], ["O", 0.01, 0.04, 0.1994], ["O", 0.3425, 0.6554, 0.0453], ["Si", 0.0648, 0.509, 0.9586], ["O", 0.0469, 0.2139, 0.5866], ["O", 0.2619, 0.7618, 0.6286], ["O", 0.9863, 0.5218, 0.0568], ["O", 0.4849, 0.9495, 0.4308], ["Si", 0.9216, 0.6578, 0.5655], ["O", 0.1501, 0.9743, 0.0719], ["O", 0.6617, 0.271, 0.6991], ["O", 0.1592, 0.0414, 0.6067], ["B", 0.6223, 0.8162, 0.6747], ["O", 0.8667, 0.1313, 0.0651], ["Si", 0.3715, 0.6062, 0.1728], ["B", 0.3234, 0.8062, 0.2203], ["O", 0.2859, 0.7184, 0.8339], ["O", 0.9959, 0.3933, 0.6756], ["O", 0.3079, 0.4881, 0.1989], ["Si", 0.1788, 0.2816, 0.0039], ["O", 0.4473, 0.2384, 0.6785], ["O", 0.9992, 0.7347, 0.6462], ["O", 0.5361, 0.4729, 0.5798], ["O", 0.8246, 0.7162, 0.4972], ["Si", 0.1098, 0.1307, 0.5176]]}, "run_times": ["r²SCAN and HSE06 on the channel's crystal in our DFT code (8 atoms): 8 s on 16 vCPUs (Intel Xeon).", "melt, quench and vibrations of the glass with PET-MAD, 6 runs (121 atoms): 1,122 to 1,188 s each on 4 vCPUs (Intel Xeon).", "r²SCAN relaxation of the glass in our DFT code, 6 runs (121 atoms): 136 to 361 s each on 16 vCPUs (AMD EPYC, Intel Xeon).", "levels of the glass in our DFT code, once with HSE06 and twice with dielectric-dependent PBE0, 6 runs (121 atoms): 180 to 384 s each on 16 vCPUs (AMD EPYC, Intel Xeon).", "melt and quench of the insulator on the channel with PET-MAD, 10 runs (290 atoms): 1,179 to 2,809 s each on 16 vCPUs (AMD EPYC).", "r²SCAN relaxation of the stack in our DFT code, 10 runs (386 atoms): 188 to 384 s each on 16 vCPUs (AMD EPYC, Intel Xeon)."]}